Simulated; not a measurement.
{"material": "amorphous SiO₂/largely crystalline HfO₂ with an oxide layer of 75% Th and 25% B", "family": "dipole layers between amorphous silica and largely crystalline hafnia", "design": {"dopant": "B", "codopant": "Th", "share": 75}, "added_cations_1e14_per_cm2": {"B": 1.81, "Th": 5.44}, "method": "Learned potentials made this structure. NEP89 quenched the two films, and PET-MAD relaxed them, and then, with every mass set to 25 u, melted the middle of the stack at 5000 K, held it at 3200 K for 4.5 ps, cooled it to 1400 K in 9 ps and then to 100 K, and relaxed it. r²SCAN at 500 eV (PAW, Γ point, dipole correction) then relaxed it for up to 12 steps, towards 0.12 eV/Å. Atoms tagged 0 stayed where the potentials put them, and those tagged 2 moved as one body. The undoped stacks' and crystalline oxides' values were calculated beforehand in the DFT code, with the same PAW files. A threshold shift is the vacuum step of a blank, which is the same stack with a layer of HfO₂, less this stack's.", "check_against_measurements": "This method missed its check: for six elements, differences between mean shifts were 0.32 V off, where 0.25 was allowed and predicting no change gives 0.44. That supports a large change's direction, and not its size. The other quantities are unchecked. No measured shift was compared for B. No measured shift was compared for Th.", "limits": "There is no silicon channel, gate metal or fixed charge, and the layer was put at the interface by hand. The potentials have no explicit long-range electrostatics. PET-MAD's energies favour large dipoles more than r²SCAN's do, so it probably exaggerates differences between layers. The slab's free faces can set its gap. The melt's height is fixed by an assumed volume for each oxide, which the added thickness mostly repeats.", "note": "This is one small glass. Its step scatters from glass to glass by 0.6 to 1.2 V, depending on the layer, so only the mean of many is a prediction. A state's shares are as the DFT code divides it among the atoms, and another division would give other shares.", "zero_of_the_shifts": "The blank only adds HfO₂ to HfO₂, which should shift nothing, yet its vacuum step lies 0.26 ± 0.05 V from that of the stack with no layer, for an unknown cause. So the zero of these shifts is unsure by about that much, and those from the blank were mostly more negative than the measured ones.", "threshold_shift_of_all_cells_V": {"mean": -0.376, "standard_error": 0.064, "cells": 128, "mean_from_the_stack_with_no_layer": -0.111}, "r2SCAN": {"vacuum_step_hafnia_less_silica_eV": -0.232, "slab_gap_eV": 3.687, "highest_filled_state_shares": {"O": 0.95, "Si": 0.0, "Hf": 0.05, "B": 0.0, "Th": 0.0}, "lowest_empty_state_shares": {"O": 0.51, "Si": 0.06, "Hf": 0.04, "B": 0.01, "Th": 0.38}, "threshold_shift_V": -1.339, "largest_force_left_eV_per_angstrom": 0.06, "dopants": {"B": {"effective_coordination_number": 2.96, "oxygen_bond_angstrom": 1.365, "share_of_its_oxygens_on_Si": 0.33, "share_of_its_oxygens_on_Hf": 0.67}, "Th": {"effective_coordination_number": 5.43, "oxygen_bond_angstrom": 2.334, "share_of_its_oxygens_on_Si": 0.46, "share_of_its_oxygens_on_Hf": 0.64}}, "Si_O_Si_bridges": 41, "oxygens_on_one_Si": 15, "O_O_bonds": 0}, "structure_from_the_learned_potentials": {"cell_angstrom": [10.5, 10.5, 29.0], "elements": "O Si Si O O Si Si O O Si O O O O O O Si Si O O O O O Si O O O O O Si O O Si Si Si O O O O O Si O Si O O Si O Si O O O O O O Si Si Si O Si O Si O O O O O Si Si Si O O O O O O O Hf O O Hf Hf O Hf O Hf O O Hf O O O Hf O O Hf O Hf O O Hf O O O O Hf O O O Hf Hf O O O Hf O Hf O Hf O O O Hf O Hf O Hf O O O Hf O O Hf O O Hf O Hf O O O Hf O O O B O O O O O O O O O Th Th O Th Th Th O B O O Th O", "tags": "01110110100100100000110011110000010110001101001101000110001101001101100012212112121121211212222111121122221221122221211121122112121112212211212211111111111111111111111", "positions_angstrom": [[3.617, 1.126, 7.192], [9.331, 3.341, 13.497], [8.882, 0.249, 13.864], [8.691, 0.578, 10.276], [2.63, 7.328, 5.365], [0.192, 5.735, 12.351], [3.53, 1.345, 11.29], [6.095, 4.151, 5.602], [10.391, 6.406, 10.89], [1.507, 3.139, 5.988], [9.418, 0.23, 5.819], [4.869, 0.633, 11.981], [2.141, 4.634, 5.749], [0.182, 6.115, 5.811], [6.261, 3.315, 10.032], [10.441, 2.784, 5.655], [6.279, 2.517, 5.792], [1.749, 6.162, 6.141], [7.219, 9.412, 6.67], [8.988, 1.961, 7.742], [8.929, 1.826, 12.952], [7.93, 3.854, 14.098], [2.459, 2.173, 5.091], [8.832, 9.543, 6.771], [9.97, 4.242, 12.336], [4.786, 8.401, 11.07], [8.52, 8.167, 10.352], [3.567, 2.757, 12.067], [9.32, 8.074, 6.375], [2.61, 7.685, 8.46], [4.846, 8.746, 6.132], [6.202, 2.205, 7.391], [6.778, 5.261, 6.592], [8.99, 9.602, 11.038], [9.443, 6.507, 6.747], [0.678, 0.691, 9.384], [4.071, 2.434, 16.734], [1.699, 2.822, 7.583], [9.465, 6.393, 8.378], [7.808, 2.2, 5.34], [1.344, 9.978, 10.353], [5.621, 6.068, 10.352], [3.26, 8.761, 5.908], [1.988, 8.606, 9.702], [5.09, 1.649, 5.076], [9.194, 1.832, 6.117], [3.262, 1.599, 9.692], [4.009, 0.847, 16.786], [9.324, 9.931, 8.27], [8.063, 5.449, 10.397], [3.969, 6.852, 8.774], [2.619, 8.9, 7.386], [6.53, 4.688, 8.092], [5.472, 3.295, 14.534], [6.593, 4.849, 10.696], [3.077, 2.262, 8.219], [6.088, 8.315, 7.038], [6.265, 6.781, 6.548], [9.095, 6.642, 9.967], [2.788, 8.194, 15.54], [3.602, 1.123, 5.561], [8.385, 9.87, 12.514], [8.343, 5.433, 6.248], [1.749, 6.509, 7.748], [6.187, 4.446, 12.204], [5.385, 5.715, 15.876], [5.746, 3.326, 8.469], [9.577, 0.862, 8.914], [5.12, 7.491, 9.785], [5.972, 8.356, 8.671], [3.092, 10.142, 5.058], [4.138, 3.494, 8.319], [9.186, 9.329, 14.837], [0.199, 7.857, 21.918], [0.247, 9.608, 23.873], [5.725, 8.779, 15.324], [1.613, 9.606, 22.398], [6.539, 4.456, 18.146], [7.762, 2.645, 16.698], [6.862, 2.6, 22.417], [2.647, 6.074, 18.805], [5.451, 0.854, 21.928], [5.229, 4.301, 19.699], [4.246, 9.929, 19.967], [9.454, 4.351, 23.509], [2.71, 0.455, 17.806], [8.306, 9.604, 23.938], [2.592, 3.734, 16.686], [10.386, 0.862, 14.686], [7.973, 4.35, 22.13], [6.124, 7.704, 18.023], [6.862, 6.101, 22.416], [3.049, 9.604, 23.933], [8.308, 6.104, 23.938], [1.613, 2.606, 22.396], [9.031, 4.842, 19.009], [5.133, 7.953, 19.828], [4.349, 2.197, 19.679], [4.291, 7.034, 13.54], [6.865, 9.602, 22.412], [2.628, 6.135, 16.597], [8.361, 8.097, 16.926], [5.492, 2.6, 23.889], [5.446, 4.349, 21.93], [1.612, 6.106, 22.398], [2.728, 7.857, 22.114], [6.732, 9.482, 20.318], [7.976, 7.852, 22.125], [9.452, 7.853, 23.508], [0.288, 4.064, 19.762], [9.747, 2.315, 19.435], [5.448, 7.845, 21.93], [8.307, 2.6, 23.942], [9.454, 0.853, 23.507], [5.493, 6.098, 23.889], [9.317, 7.25, 15.335], [0.196, 4.355, 21.917], [5.844, 0.747, 19.703], [10.414, 3.274, 14.703], [3.526, 0.158, 15.4], [0.249, 2.606, 23.874], [8.057, 2.954, 18.618], [1.694, 2.567, 20.302], [4.195, 4.354, 23.511], [5.491, 9.602, 23.88], [6.85, 4.281, 15.892], [1.352, 9.917, 20.201], [2.73, 0.854, 22.112], [4.169, 6.102, 20.153], [4.195, 7.853, 23.511], [1.328, 5.895, 20.254], [6.699, 6.254, 20.176], [2.741, 0.853, 19.821], [2.726, 4.358, 22.114], [0.248, 6.104, 23.875], [7.966, 6.615, 18.534], [0.201, 0.86, 21.916], [4.196, 0.853, 23.509], [3.79, 4.511, 18.278], [7.686, 0.755, 18.679], [7.979, 0.852, 22.122], [4.728, 7.424, 16.467], [3.05, 2.605, 23.925], [3.05, 6.107, 23.93], [2.403, 0.116, 11.462], [0.354, 2.108, 15.182], [1.782, 5.617, 12.492], [0.647, 7.498, 16.152], [6.743, 2.701, 20.214], [9.034, 8.008, 19.391], [8.3, 5.715, 16.2], [2.618, 4.183, 14.823], [3.616, 7.803, 18.299], [7.43, 0.668, 14.564], [1.274, 2.027, 16.17], [1.231, 10.064, 16.229], [6.38, 2.292, 12.96], [1.244, 4.451, 18.055], [3.744, 4.82, 13.182], [7.424, 10.037, 16.616], [4.498, 9.023, 13.229], [5.36, 0.299, 17.548], [1.993, 7.189, 16.024], [0.094, 9.478, 11.239], [9.947, 6.552, 13.567], [9.581, 10.1, 19.813], [10.131, 10.248, 17.643]]}, "structure_after_r2SCAN": {"cell_angstrom": [10.5, 10.5, 29.0], "elements": "O Si Si O O Si Si O O Si O O O O O O Si Si O O O O O Si O O O O O Si O O Si Si Si O O O O O Si O Si O O Si O Si O O O O O O Si Si Si O Si O Si O O O O O Si Si Si O O O O O O O Hf O O Hf Hf O Hf O Hf O O Hf O O O Hf O O Hf O Hf O O Hf O O O O Hf O O O Hf Hf O O O Hf O Hf O Hf O O O Hf O Hf O Hf O O O Hf O O Hf O O Hf O Hf O O O Hf O O O B O O O O O O O O O Th Th O Th Th Th O B O O Th O", "tags": "01110110100100100000110011110000010110001101001101000110001101001101100012212112121121211212222111121122221221122221211121122112121112212211212211111111111111111111111", "positions_angstrom": [[3.617, 1.126, 7.192], [9.174, 3.115, 13.32], [8.644, -0.018, 13.638], [8.578, 0.524, 10.202], [2.63, 7.328, 5.365], [0.105, 5.523, 12.308], [3.456, 1.263, 11.223], [6.095, 4.151, 5.602], [10.38, 6.285, 10.867], [1.507, 3.139, 5.988], [9.418, 0.23, 5.819], [4.776, 0.474, 11.821], [2.141, 4.634, 5.749], [0.182, 6.115, 5.811], [6.268, 3.282, 10.024], [10.441, 2.784, 5.655], [6.279, 2.517, 5.792], [1.749, 6.162, 6.141], [7.219, 9.412, 6.67], [8.988, 1.961, 7.742], [8.74, 1.624, 12.732], [7.767, 3.638, 13.891], [2.459, 2.173, 5.091], [8.832, 9.543, 6.771], [9.916, 4.009, 12.209], [4.684, 8.282, 11.081], [8.465, 8.05, 10.216], [3.636, 2.696, 11.903], [9.32, 8.074, 6.375], [2.61, 7.685, 8.46], [4.846, 8.746, 6.132], [6.202, 2.205, 7.391], [6.778, 5.261, 6.592], [8.896, 9.495, 10.86], [9.443, 6.507, 6.747], [0.619, 0.725, 9.389], [3.73, 1.958, 16.455], [1.699, 2.822, 7.583], [9.465, 6.393, 8.378], [7.808, 2.2, 5.34], [1.264, 9.969, 10.314], [5.703, 6.072, 10.245], [3.26, 8.761, 5.908], [1.946, 8.611, 9.677], [5.09, 1.649, 5.076], [9.194, 1.832, 6.117], [3.207, 1.498, 9.629], [3.639, 0.379, 16.472], [9.324, 9.931, 8.27], [8.076, 5.328, 10.416], [3.969, 6.852, 8.774], [2.619, 8.9, 7.386], [6.53, 4.688, 8.092], [5.321, 2.86, 14.296], [6.568, 4.837, 10.715], [3.077, 2.262, 8.219], [6.088, 8.315, 7.038], [6.265, 6.781, 6.548], [9.084, 6.535, 9.957], [2.253, 7.894, 15.351], [3.602, 1.123, 5.561], [8.21, 9.631, 12.296], [8.343, 5.433, 6.248], [1.749, 6.509, 7.748], [6.034, 4.449, 12.17], [5.027, 5.225, 15.452], [5.746, 3.326, 8.469], [9.535, 0.872, 8.911], [5.119, 7.481, 9.774], [5.972, 8.356, 8.671], [3.092, 10.142, 5.058], [4.138, 3.494, 8.319], [8.932, 9.034, 14.624], [-0.275, 7.326, 21.551], [-0.226, 9.077, 23.506], [5.417, 8.512, 15.167], [1.14, 9.075, 22.031], [6.152, 3.934, 17.765], [7.458, 2.108, 16.396], [6.388, 2.068, 22.05], [2.208, 5.606, 18.433], [4.977, 0.323, 21.561], [4.837, 3.891, 19.355], [3.788, 9.405, 19.618], [8.98, 3.819, 23.142], [2.342, -0.068, 17.444], [7.832, 9.073, 23.571], [2.246, 3.252, 16.375], [10.113, 0.552, 14.405], [7.5, 3.818, 21.763], [5.645, 7.02, 17.68], [6.388, 5.569, 22.049], [2.575, 9.073, 23.565], [7.834, 5.572, 23.571], [1.139, 2.074, 22.028], [8.6, 4.32, 18.696], [4.666, 7.458, 19.446], [3.884, 1.652, 19.315], [3.991, 6.908, 13.738], [6.392, 9.07, 22.045], [2.259, 5.693, 16.121], [7.849, 7.766, 16.626], [5.018, 2.068, 23.522], [4.973, 3.818, 21.563], [1.138, 5.575, 22.031], [2.254, 7.325, 21.747], [6.283, 8.927, 19.938], [7.503, 7.32, 21.758], [8.978, 7.321, 23.141], [-0.122, 3.585, 19.397], [9.345, 1.83, 19.123], [4.974, 7.314, 21.562], [7.833, 2.068, 23.575], [8.981, 0.322, 23.14], [5.019, 5.567, 23.522], [8.923, 6.89, 15.187], [-0.277, 3.824, 21.55], [5.379, 0.244, 19.378], [10.17, 2.961, 14.59], [3.251, -0.228, 15.011], [-0.224, 2.074, 23.507], [7.659, 2.432, 18.353], [1.259, 2.056, 19.934], [3.722, 3.822, 23.143], [5.018, 9.071, 23.512], [6.555, 3.815, 15.664], [0.886, 9.387, 19.823], [2.257, 0.323, 21.745], [3.695, 5.638, 19.809], [3.722, 7.321, 23.143], [0.908, 5.393, 19.901], [6.233, 5.628, 19.824], [2.29, 0.347, 19.477], [2.253, 3.827, 21.747], [-0.226, 5.572, 23.508], [7.515, 6.08, 18.173], [-0.272, 0.328, 21.549], [3.723, 0.321, 23.142], [3.425, 4.089, 17.908], [7.264, 0.281, 18.438], [7.505, 0.321, 21.755], [4.329, 6.974, 16.047], [2.576, 2.074, 23.558], [2.576, 5.576, 23.562], [2.266, 0.115, 11.463], [0.068, 1.753, 14.992], [1.677, 5.468, 12.55], [0.211, 7.042, 16.083], [6.27, 2.214, 19.875], [8.645, 7.402, 19.042], [7.942, 5.334, 16.063], [2.404, 3.542, 14.504], [3.175, 7.325, 17.893], [7.145, 0.38, 14.221], [0.935, 1.577, 16.002], [0.726, 9.616, 16.006], [6.282, 2.116, 12.604], [0.861, 4.02, 17.696], [3.68, 4.658, 13.271], [7.113, 9.81, 16.312], [4.223, 8.941, 13.242], [4.972, -0.176, 17.25], [1.551, 6.801, 15.777], [-0.008, 9.421, 11.136], [9.72, 6.273, 13.461], [9.112, 9.476, 19.543], [9.607, 9.812, 17.367]]}, "run_times": ["melt and quench of 2 cells with the learned potential PET-MAD, 64 runs (167 atoms): 2,367 to 5,486 s each on 4 vCPUs (AMD EPYC, Intel Xeon).", "r²SCAN relaxation, 128 runs (167 atoms): 151 to 1,305 s each on 16 vCPUs (AMD EPYC, Intel Xeon).", "HSE06 single point, 4 runs (167 atoms): 779 to 1,494 s each on 16 vCPUs (AMD EPYC, Intel Xeon)."]}